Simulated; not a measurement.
{"formula": "Fe6GeSi", "space_group": "P4/mmm", "property": "shifts of the vibrations at Γ with pressure", "method": {"name": "harmonic modes at Γ, from force constants by displacements in r²SCAN, in cells with 2% less and more volume, with the shape and atoms relaxed, in the same magnetic order", "program": "The DFT code, with our own scripts for the modes and their slopes", "known_error": "In our only test on a metal, Sb, the slope was nearly twice the measured one, while in 14 insulators without moments, half of 62 measured slopes, all under 10 cm⁻¹ per GPa, were met within 0.4."}, "notes": ["A Grüneisen parameter is −d ln ν/d ln V, and a slope is that times the frequency over the bulk modulus, both at zero pressure and 0 K.", "In our tests, two codes' Grüneisen parameters differed by up to 0.15 for lines above 170 cm⁻¹, and mostly by up to 0.4 for those from 90 to 150, and none under 90 was compared. For a line near 90 cm⁻¹ that pressure softens fast, they were −5.9 and −4.4.", "In our tests on 20 non-magnetic metals in r²SCAN, 1.5 times the k-points along each axis changed the highest line's Grüneisen parameter by 3% or less in 18, and by 10 and 14% in the other two.", "The k-points can move a metal's low modes far: in our tests a denser mesh raised one by half in one metal, and made a large imaginary one real in another.", "The remaining notes are on the crystal's structure and ground state.", "r²SCAN puts the magnetic metals Cr, Fe and Co too low in energy beside many of their compounds, so one that has been made can seem unstable, most of all where that element is among its competing phases.", "r²SCAN can give a metal moments that are too large, or that the real one lacks, and can choose the wrong order."], "caution": "Some of these results are doubtful; see the notes after them.", "values": {"highest_mode_slope_cm-1_per_GPa": 3.3, "highest_mode_gruneisen_parameter": 1.68, "least_gruneisen_parameter_of_modes_from_50_cm-1": 1.5, "modes": [{"frequency_cm-1": 163, "symmetry": "Eg", "allowed_in": "Raman", "gruneisen_parameter": 1.6, "slope_cm-1_per_GPa": 1.5, "kinetic_energy_and_motion": "Fe 100%"}, {"frequency_cm-1": 163, "symmetry": "Eu", "allowed_in": "infrared", "gruneisen_parameter": 1.6, "slope_cm-1_per_GPa": 1.6, "kinetic_energy_and_motion": "Ge 51%, Fe 42%"}, {"frequency_cm-1": 189, "symmetry": "A2u", "allowed_in": "infrared", "gruneisen_parameter": 1.82, "slope_cm-1_per_GPa": 2.0, "kinetic_energy_and_motion": "Fe 93%"}, {"frequency_cm-1": 199, "symmetry": "A2u", "allowed_in": "infrared", "gruneisen_parameter": 1.7, "slope_cm-1_per_GPa": 2.0, "kinetic_energy_and_motion": "Ge 69%, Fe 30%; stretches Fe–Ge"}, {"frequency_cm-1": 205, "symmetry": "B1g", "allowed_in": "Raman", "gruneisen_parameter": 2.01, "slope_cm-1_per_GPa": 2.4, "kinetic_energy_and_motion": "Fe 100%"}, {"frequency_cm-1": 228, "symmetry": "Eu", "allowed_in": "infrared", "gruneisen_parameter": 1.7, "slope_cm-1_per_GPa": 2.2, "kinetic_energy_and_motion": "Fe 99%"}, {"frequency_cm-1": 229, "symmetry": "A1g", "allowed_in": "Raman", "gruneisen_parameter": 1.83, "slope_cm-1_per_GPa": 2.4, "kinetic_energy_and_motion": "Fe 100%"}, {"frequency_cm-1": 229, "symmetry": "B2u", "allowed_in": "neither Raman nor infrared", "gruneisen_parameter": 1.7, "slope_cm-1_per_GPa": 2.2, "kinetic_energy_and_motion": "Fe 100%"}, {"frequency_cm-1": 237, "symmetry": "Eu", "allowed_in": "infrared", "gruneisen_parameter": 1.5, "slope_cm-1_per_GPa": 2.0, "kinetic_energy_and_motion": "Fe 67%, Si 17%, Ge 15%; stretches Fe–Ge"}, {"frequency_cm-1": 262, "symmetry": "Eg", "allowed_in": "Raman", "gruneisen_parameter": 1.77, "slope_cm-1_per_GPa": 2.7, "kinetic_energy_and_motion": "Fe 100%"}, {"frequency_cm-1": 275, "symmetry": "A2u", "allowed_in": "infrared", "gruneisen_parameter": 1.51, "slope_cm-1_per_GPa": 2.4, "kinetic_energy_and_motion": "Fe 54%, Si 40%"}, {"frequency_cm-1": 282, "symmetry": "Eu", "allowed_in": "infrared", "gruneisen_parameter": 1.79, "slope_cm-1_per_GPa": 2.9, "kinetic_energy_and_motion": "Fe 63%, Si 22%; stretches Fe–Ge"}, {"frequency_cm-1": 337, "symmetry": "Eu", "allowed_in": "infrared", "gruneisen_parameter": 1.79, "slope_cm-1_per_GPa": 3.5, "kinetic_energy_and_motion": "Fe 52%, Si 47%; stretches Fe–Si"}, {"frequency_cm-1": 341, "symmetry": "A2u", "allowed_in": "infrared", "gruneisen_parameter": 1.68, "slope_cm-1_per_GPa": 3.3, "kinetic_energy_and_motion": "Si 52%, Fe 46%; stretches Fe–Si"}], "bulk_modulus_GPa": 173, "percent_change_of_axes_for_1_percent_of_volume": {"a": 0.33, "c": 0.34}}, "structure": {"cell": {"a": 3.635, "c": 7.249}, "sites": [["Fe", "1a", 0, 0, 0], ["Fe", "1b", 0, 0, 0.5], ["Fe", "4i", 0, 0.5, 0.255], ["Ge", "1c", 0.5, 0.5, 0], ["Si", "1d", 0.5, 0.5, 0.5]], "relaxed_in": "r²SCAN", "starting_structure": "a guess, made by putting other elements into another crystal's structure, and relaxing or resizing it with learned potentials"}, "ground_state": {"method": "r²SCAN", "program": "dft", "energy_above_hull_meV_per_atom": 8, "magnetic_order": "ferromagnetic"}, "notes_on_the_results": {"notes": ["If it's really a metal, free electrons largely hide the infrared lines.", "A separate calculation of its harmonic spectrum, by frozen waves, found no imaginary mode at its own wavevectors."]}, "run_times": {"this_property": ["r²SCAN relaxation in a fixed cell, 7 runs (8 atoms, 968 k-points, spin-polarised): from 11 s (1 step) to 19 s (3 steps) on 16 vCPUs (AMD EPYC), summing to 91 s.", "r²SCAN finite-difference Γ-point phonons with their ground state, 3 runs (8 atoms, 968 k-points, spin-polarised): 3.4 to 8.8 min each on 16 vCPUs, summing to 16 min.", "Together these used 4.6 vCPU-hours."]}}